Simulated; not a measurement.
{"formula": "MgTa2O6", "space_group": "P4_2/mnm", "property": "point defect", "of": {"defect": "O vacancy", "site": ["O", "8j", 0.2977, 0.2977, 0.3244]}, "method": {"name": "r²SCAN supercell at one k-point, searched from several starting structures in PBEsol, corrected for its size, and set against HSE06's band edges", "program": "VASP 6.6.1, with our DFT code for the band edges and the permittivity, and pydefect 0.10.1 for the correction", "known_error": "Seven anion vacancies' levels were 0.6 eV from measured ones on average; formation energies were 0.5 eV off for Schottky and Frenkel pairs, nearly all in halides, and a like calculation of neutral oxygen vacancies was 0.8 eV off."}, "notes": ["The remaining notes are on the crystal's structure and ground state.", "A real form can lie above another if it is made at high pressure or temperature. DFT can also misrank two forms, as r²SCAN puts rutile above anatase, and hcp Co above bcc.", "In a wide-gap oxide of Ti, V, Nb, Ta, Mo or W, the gap in r²SCAN is typically 0 to 15% below the measured edge of absorption, by our tests."], "caution": "Some of these results are doubtful; see the notes after them.", "values": {"host_band_gap_eV": 4.4, "stable_charges": [2, 1, 0], "further_charges_may_be_stable": true, "transition_levels": [{"charges": "+2/+1", "above_valence_band_eV": 3.6, "below_conduction_band_eV": 0.81, "kind": "electron localised at the defect"}, {"charges": "+1/0", "above_valence_band_eV": null, "below_conduction_band_eV": null}], "formation_energy_with_fermi_level_at_valence_band_top_eV": {"+2": -5.09, "+1": -1.49, "0": 2.53}, "formation_energy_with_fermi_level_in_mid_gap_eV": -0.69, "growth_for_these_energies": {"favours_the_defect": "most", "chemical_potentials_from_elements_at_0_K_eV": {"O": -4.42}, "in_equilibrium_with": ["elemental Ta", "solid Mg₄Ta₂O₉ from the Materials Project"]}, "opposite_growth": {"chemical_potentials_from_elements_at_0_K_eV": {"O": -1.1}, "in_equilibrium_with": ["O₂ gas at 1000 K and 1 bar"], "adds_to_formation_energy_eV": 3.33}, "unpaired_electrons": {"+2": 0, "+1": 1, "0": 0}, "capture_of_a_carrier": {"charge_before": 1, "captures": "hole", "zero_phonon_line_eV": 3.6, "relaxation_energy_eV": 1.05, "mean_phonon_energy_meV": 69, "huang_rhys_factor": 15.1, "classical_barrier_to_nonradiative_capture_eV": 1.55, "emission_peak_if_radiative_eV": 2.55, "emission_width_at_300_K_eV": 0.68}}, "structure": {"cell": {"a": 4.724, "c": 9.191}, "sites": [["Mg", "2a", 0, 0, 0], ["Ta", "4e", 0, 0, 0.3322], ["O", "4f", 0.3106, 0.3106, 0], ["O", "8j", 0.2977, 0.2977, 0.3244]], "relaxed_in": "r²SCAN", "starting_structure": "a measured one from the Crystallography Open Database"}, "ground_state": {"method": "r²SCAN", "program": "our DFT code", "energy_above_hull_meV_per_atom": 6, "magnetic_order": "none"}, "notes_on_the_results": {"notes": ["Charges from +2 to 0 were calculated, in a supercell of 90 atoms whose images lie 10.3 Å apart. There, at one mean-value k-point, away from Γ, VASP relaxed seven defect structures with PBEsol, and then, with r²SCAN, the best at each charge that the defect held. A relaxation stops, often at its first step in the second functional, once it is predicted to gain under 4 meV more in the first or 8 meV in the second, and that gain is counted. One that runs out of steps may have up to 50 meV left. The size correction (after Kumagai and Oba) uses a static permittivity of 31 to 32 by axis. Of two sites it is on the one that is lowest at a charge of +2, by 0.04 eV in PBEsol. Its other charges were started only there, and on another site its levels may differ.", "Aligned by the mean electrostatic potential, HSE06's valence-band top lies 0.72 eV below r²SCAN's, and its conduction-band bottom 0.31 eV above r²SCAN's, whose gap is 3.37 eV with the supercell's settings. These values leave out spin–orbit coupling, which hardly changes the ground state's gap. Unless it is said below, a deep level stays put while those edges move, so its depth changes by that edge's shift.", "At the level (+2/+1) the electron is localised on a single Ta (one with 5 O neighbours). Its energy is taken from the orbital that it fills, in the distorted cell with that orbital empty, since r²SCAN would spread it out, and moves with the conduction-band bottom from r²SCAN to HSE06. The level (+1/0) isn't settled, since if the localised electron comes out too deep, it comes out too near the conduction band. The crossing (+2/0) doesn't depend on that, and lies 3.81 eV above the valence-band top.", "At a charge of +2, its 2 nearest Ta (at first 1.98 Å away) move about 0.35 Å outwards, and its nearest Mg (at first 2.11 Å away) moves about 0.25 Å outwards. At a charge of 0, its 2 nearest Ta (at first 1.98 Å away) move about 0.05 Å inwards, and its nearest Mg (at first 2.11 Å away) moves about 0.05 Å outwards. At a charge of +1 the defect has the localised electron. 62% of its orbital is on one Ta, with 10% on another Ta nearby. The first Ta's 5 bonds to O, of 1.84 to 1.98 Å, change by between −0.03 and +0.16 Å.", "At a charge of +1 the defect can capture a hole from the valence-band top, which frees 3.60 eV. The atoms then move, by 3.4 amu^½ Å in mass-weighted distance, and give 1.05 eV to phonons, so the emission peaks at 2.55 eV. Of that relaxation, 0.35 eV is the correction for the cell's size, mostly for the ions' polarisation beyond it. The motion and its forces are only those within the cell. By the forces that set off that motion, the phonons' mean energy is 69 meV, and so the Huang–Rhys factor is 15. That makes the band 0.64 eV wide at half its height in the cold, and 0.68 eV at 300 K. The two states' parabolas cross 1.5 eV up, which is the classical barrier to capture without light. Any error in HSE06's gap passes into these energies. Stiff modes rule the phonons' mean energy, so the Huang–Rhys factor is a lower bound. The hole is taken from its band's edge, though by this method it first traps itself in this crystal, by 0.43 eV, which would lower the zero-phonon line by as much. In our tests in GaN, this method's emission peaks were 0.15 to 0.9 eV too low.", "No run was made at a negative charge, since the search stops where PBEsol shows no level of the defect's own for more electrons, so such a state isn't ruled out.", "By this method an electron also traps itself in the perfect crystal, by 0.30 eV, so no more than the rest of its depth binds it to the defect.", "These numbers aren't settled, and are only for information. Counted from the valence-band top, the runs put the level (+1/0) at 4.02 eV.", "O₂ is taken as no richer than at 1000 K and 1 bar, and all else is at 0 K. With the Fermi level less than 2.54 eV above the valence-band top its energy is below zero, so it would form until it had pushed the Fermi level back.", "The charge +1 is stable by only 0.21 eV, which is within this method's error, so it may not be stable at all. In such a compound of Ta, HSE06's gap may be too wide as well as too narrow, and the levels' depths err with it. The edges' error also passes into the formation energies of charged states, and of those with a shallow or localised carrier.", "The remaining notes are on the crystal's structure and ground state.", "The crystal lies 6 meV per atom above another structure of this formula, one built by analogy with a form of CdTa₂O₆, in space group Pbcn."]}, "run_times": {"this_property": ["Our DFT code, r²SCAN single point (18 atoms, 75 k-points): 5 s on 4 vCPUs (Intel Xeon 6975P-C).", "Our DFT code, HSE06 single point with band energies (18 atoms, 32 k-points, bands at 1 k-point): 23 s on 16 vCPUs (AMD EPYC).", "Our DFT code, r²SCAN single point with band energies (18 atoms, 108 k-points, bands at 4 k-points): 11 s on 4 vCPUs (AMD EPYC).", "Our DFT code, r²SCAN DFPT Γ-point phonons, permittivity and Born charges with their ground state (18 atoms, 75 k-points, further k-points of its own for the field's response): 22 s on 16 vCPUs (AMD EPYC).", "pydefect, finite-size charge corrections, 11 runs: 2 to 5 s each on 4 vCPUs (AMD EPYC), summing to 28 s.", "Its runs, timed or not, include those on the perfect crystal, and any on an element, but not those behind its hull of competing phases."]}}